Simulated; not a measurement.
{"formula": "Hf4C2PS", "space_group": "P-6m2", "property": "relaxed structure and formation energy", "method": {"name": "r²SCAN", "program": "dft", "known_error": "On compounds other than oxides and halides in our tests, it missed measured formation enthalpies by 0.06 eV per atom and volumes by 1.6% on average. Its competing phases and elements may have used any of our builds. Put on one zero, their energies agreed within 0.13 meV per atom in nine of ten, but about one magnetic run in fifty ended in another state."}, "notes": ["A learned potential took the relaxation's first steps, and DFT finished it. No distortion of lower symmetry was looked for, except any that an order of spins or orbitals brings, so the crystal may be unstable against one.", "The values with spin–orbit coupling rest on a further run, with no atom moved. All the others leave it out.", "The hull is built from a list of measured and predicted phases of these elements, in the same method. Most of those were relaxed by a learned potential and then loosely by DFT, which in a few left the potential's cell as it was.", "In our tests the cohesive energies of 22 transition metals missed by 0.4 eV per atom on average, and a compound carries its elements' errors in proportion.", "The states at the Fermi level are averaged over about 0.1 eV.", "A label such as Hf1 counts that element's sites, in the structure's order.", "Our list of phases has no other structure of this formula, so none was compared."], "values": {"formation_energy_eV_per_atom": -1.359, "energy_above_hull_meV_per_atom": 22, "cohesive_energy_eV_per_atom": 7.24, "band_gap_eV": 0.0, "states_at_fermi_level_per_eV_per_atom": 0.33, "unenhanced_sommerfeld_coefficient_mJ_per_K2_per_mol_of_atoms": 0.77, "density_g_per_cm3": 11.08, "volume_Å3_per_atom": 15.01, "magnetic_order": "none", "formation_energy_with_spin_orbit_eV_per_atom": -1.357, "band_gap_with_spin_orbit_eV": 0.0, "states_at_fermi_level_with_spin_orbit_per_eV_per_atom": 0.33, "dimensions_of_bonding": 3, "is_polar": false, "nearest_neighbours_Å": {"Hf–C": 2.29, "Hf–P": 2.63, "Hf–S": 2.67}, "neighbours": {"Hf1": "3 C at 2.29 Å, 3 S at 2.67 Å and 10 Hf (3 at 3.14, 6 at 3.40 and 1 at 3.61 Å) [HfC₃S₃ octahedron, angles 79 to 96°]", "Hf2": "3 C at 2.33 Å, 3 P at 2.63 Å and 10 Hf (3 at 3.14, 6 at 3.40 and 1 at 3.51 Å) [HfC₃P₃ octahedron, angles 80 to 93°]", "C": "6 Hf (3 at 2.29 and 3 at 2.33 Å)", "P": "6 Hf at 2.63 Å", "S": "6 Hf at 2.67 Å"}, "lowest_mixture_of_other_formulas": [{"formula": "Hf3C2S", "space_group": "P6_3/mmc", "share_of_atoms": 0.75, "formation_energy_eV_per_atom": -1.362, "structure_is_from": "OQMD"}, {"formula": "HfP", "space_group": "P6_3/mmc", "share_of_atoms": 0.25, "formation_energy_eV_per_atom": -1.437, "structure_is_from": "the Materials Project"}], "energy_above_that_mixture_meV_per_atom": 22}, "structure": {"cell": {"a": 3.398, "c": 12.011}, "sites": [["Hf", "2g", 0, 0, 0.3498], ["Hf", "2h", "1/3", "2/3", 0.146], ["C", "2i", "2/3", "1/3", 0.2513], ["P", "1a", 0, 0, 0], ["S", "1d", "1/3", "2/3", 0.5]], "relaxed_in": "r²SCAN", "before_relaxation": {"source": "a calculated one from the Open Quantum Materials Database", "space_group": "P-6m2", "cell": {"a": 3.395, "c": 12.071}, "sites": [["Hf", "2g", 0, 0, 0.3505], ["Hf", "2h", "1/3", "2/3", 0.1469], ["C", "2i", "2/3", "1/3", 0.2514], ["P", "1a", 0, 0, 0], ["S", "1d", "1/3", "2/3", 0.5]]}}, "notes_on_the_results": {"notes": ["Through its 3 C and 3 S, Hf1 shares a face with 1 Hf, edges with 9 Hf, and corners with 9 Hf (Hf–C/S–Hf 137 to 178°). Through its 3 C and 3 P, Hf2 shares a face with 1 Hf, edges with 9 Hf, and corners with 9 Hf (Hf–C/P–Hf 136 to 178°).", "The formation energy is relative to hcp Hf, graphite, black P (measured enthalpies usually start from red P or else from white P, which lies higher) and orthorhombic S₈.", "No lower state came from starting with parallel spins."]}, "run_times": {"relaxation_and_ground_state": ["The learned potential PET-MAD, first guess at the structure, which DFT may not use (8 atoms): 10 s on 4 vCPUs (Intel Xeon).", "r²SCAN single point, 5 runs (8 atoms): from 8 s (363 k-points, light settings) to 20 s (900 k-points) on 4 vCPUs (AMD EPYC), summing to 66 s.", "r²SCAN relaxation (8 atoms, 363 k-points, 5 steps): 18 s on 4 vCPUs (AMD EPYC).", "r²SCAN relaxation (8 atoms, 900 k-points, 4 steps): 12 s on 16 vCPUs (AMD EPYC).", "r²SCAN single point with band energies (8 atoms, 576 k-points, bands at 180 k-points): 38 s on 4 vCPUs (AMD EPYC).", "r²SCAN single point with density of states (8 atoms, 243 k-points, 1,944-point k-mesh for the density of states): 21 s on 4 vCPUs (AMD EPYC).", "r²SCAN+SOC single point with density of states (8 atoms, 243 k-points, 1,944-point k-mesh for the density of states): 24 s on 16 vCPUs (AMD EPYC).", "Together these used 20 vCPU-minutes."]}}